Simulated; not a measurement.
{"formula": "CuInO2", "space_group": "R-3m", "property": "point defect", "of": {"defect": "V on Cu's site"}, "method": {"name": "r²SCAN supercell at one k-point, searched from several starting structures in PBEsol, relaxed in VASP, given its energies by single points in our DFT code, corrected for its size, and set against HSE06's band edges", "program": "VASP 6.6.1 for the supercells' structures, with our DFT code for their energies, our DFT code for the band edges and the permittivity, and pydefect 0.10.1 for the correction", "known_error": "Twenty-nine levels of Ti to Cu, nearly all in tetrahedral semiconductors, were 0.2 eV from measured ones on average, but both in gaps of over 3.5 eV were 0.8 too high; formation energies were 0.5 eV off for Schottky and Frenkel pairs, nearly all in halides, and a like calculation of neutral oxygen vacancies was 0.8 eV off. All those tests but the oxygen vacancies' had VASP's energies for the supercells, and not our DFT code's. The cells weren't relaxed again in our DFT code, which would usually change the energies only slightly. A capture's relaxation and emission peak are more sensitive to that."}, "notes": ["Charges from +4 to 0 were calculated, in a supercell of 64 atoms whose images lie 9.6 Å apart. There, at one mean-value k-point, away from Γ, VASP relaxed 23 defect structures with PBEsol, and then, with r²SCAN, the best at each charge that the defect held. A relaxation stops, often at its first step in the second functional, once it is predicted to gain under 4 meV more in the first or 8 meV in the second, and that gain is counted. One that runs out of steps may have up to 50 meV left. The size correction (after Kumagai and Oba) uses a static permittivity of 6.7 to 9.0 by axis.", "Where V has a partly filled d or f shell, its levels are less sure, since r²SCAN misplaces such a shell.", "O₂ is taken as no richer than at 1000 K and 1 bar, and all else is at 0 K.", "The remaining notes are on the crystal's structure and ground state.", "r²SCAN binds monovalent Cu in oxides too weakly against divalent Cu and the metal, by about 0.1 eV for each Cu atom in our test against measurement. So it makes Cu₂O unstable against CuO and Cu, though the real one is stable.", "r²SCAN puts Cu's and Ag's filled d levels too high, so such a compound's gap is typically 0.8 to 1.5 eV too narrow, and can close."], "caution": "Some of these results are doubtful; see the notes after them.", "structure": {"cell": {"a": 3.307, "c": 17.318}, "sites": [["Cu", "3a", 0, 0, 0], ["In", "3b", 0, 0, 0.5], ["O", "6c", 0, 0, 0.1056]], "relaxed_in": "r²SCAN", "starting_structure": "a measured one from the Crystallography Open Database"}, "values": {"host_band_gap_eV": 1.69, "stable_charges": [2, 1, 0], "further_charges_may_be_stable": true, "transition_levels": [{"charges": "+2/+1", "above_valence_band_eV": 0.56, "below_conduction_band_eV": 1.13}, {"charges": "+1/0", "above_valence_band_eV": null, "below_conduction_band_eV": null}], "formation_energy_with_fermi_level_at_valence_band_top_eV": {"+3": 3.8, "+2": 2.99, "+1": 3.55, "0": null}, "formation_energy_with_fermi_level_in_mid_gap_eV": 4.4, "growth_for_these_energies": {"favours_the_defect": "most", "chemical_potentials_from_elements_at_0_K_eV": {"V": -5.2, "Cu": 0.0}, "in_equilibrium_with": ["the phases into which the crystal would decompose, in its place", "elemental Cu", "solid In₂O₃ from the Materials Project", "solid InVO₄ from the Materials Project"]}, "unpaired_electrons": {"+2": 2, "+1": 3}, "capture_of_a_carrier": {"charge_before": 2, "captures": "electron", "zero_phonon_line_eV": 1.13, "relaxation_energy_eV": 0.34, "mean_phonon_energy_meV": 53, "huang_rhys_factor": null, "classical_barrier_to_nonradiative_capture_eV": null, "emission_peak_if_radiative_eV": 0.79, "emission_width_at_300_K_eV": 0.36}}, "ground_state": {"method": "r²SCAN", "program": "our DFT code", "energy_above_hull_meV_per_atom": 21, "magnetic_order": "none"}, "notes_on_the_results": {"notes": ["Aligned by the mean electrostatic potential, HSE06's valence-band top lies 0.78 eV below r²SCAN's, and its conduction-band bottom 0.20 eV above r²SCAN's, whose gap is 0.70 eV with the supercell's settings. Unless it is said below, a deep level stays put while those edges move, so its depth changes by that edge's shift.", "The formation energies and levels are from single points in our DFT code with r²SCAN, at the same k-point, on the structures that VASP relaxed: the perfect cell's and the defect's at charges of +4, +3, +2, +1 and 0. The elements' energies are our DFT code's too, as the chemical potentials are. The structures, the spins, the orbitals that decide which states count, the band masses and the relaxation that follows a capture are VASP's. So are r²SCAN's own gap and band edges above.", "The level (+1/0) isn't given: a further electron may well be held like the one before it, but this method can't show how deeply. It isn't known whether the defect can turn negative.", "At a charge of +2, with two unpaired electrons and 83% of the atoms' spin on one V, it has 2 O at 1.80 Å, where Cu had 2 O at 1.83 Å, and lies 0.6 Å off the site. At a charge of +1, with three unpaired electrons and 78% of the atoms' spin on one V, it has 2 O at 1.84 Å, where Cu had 2 O at 1.83 Å, and lies 0.5 Å off the site.", "These energies put the crystal 21 meV per atom above its competing phases of other formulas, which is within the functional's error, so it is taken as level with them, which narrows the chemical potentials' range or fixes them.", "At a charge of +2 the defect can capture an electron from the conduction-band bottom, which frees 1.13 eV. The atoms then move, by 1.6 amu^½ Å in mass-weighted distance, and give 0.34 eV to phonons, so the emission peaks at 0.79 eV. Of that relaxation, 0.13 eV is the correction for the cell's size, mostly for the ions' polarisation beyond it. The motion and its forces are only those within the cell. By the forces that set off that motion, the phonons' mean energy is 53 meV. That makes the band 0.31 eV wide at half its height in the cold, and 0.36 eV at 300 K. The classical barrier to capture and the Huang–Rhys factor are too sensitive to the small forces that were left on the initial structure to be given. Any error in HSE06's gap passes into these energies. Stiff modes rule the phonons' mean energy, so a Huang–Rhys factor made from it would be a lower bound. This isn't the light of a transition within V's own d or f shells, which wasn't calculated. In our tests in GaN, this method's emission peaks were 0.15 to 0.9 eV too low.", "These further numbers aren't settled. By r²SCAN's own states, at +4, +3, +2, +1 and 0, (+1/0) lies 1.16 eV inside the conduction band.", "These numbers aren't settled, and are only for information. With the Fermi level at the valence-band top, the formation energy came out at 5.64 eV at a charge of +4 and 5.14 eV or less at 0. A bound isn't a run's energy, but that of the next charge with a weakly bound carrier added.", "At a charge of +3, where it isn't stable, the last carriers may be the band's own, which only so small a cell holds near the defect. The size correction reaches 1.7 eV, so the energy at a charge of +3 is less sure. The level (+2/+1) lies inside r²SCAN's own valence band, and would leave the gap if it moved with that edge to HSE06's. Only the nearest neighbours are listed, so longer bonds may be left out."]}, "run_times": {"this_property": ["Our DFT code, r²SCAN single point, 7 runs: from 5 s (4 atoms, 196 k-points) to 1.8 min (64 atoms, 1 k-point, spin-polarised, charged cell) on 4 vCPUs, summing to 6.8 min.", "Our DFT code, HSE06 single point with band energies (4 atoms, 256 k-points, bands at 2 k-points): 20 s on 16 vCPUs (AMD EPYC).", "Our DFT code, r²SCAN single point with band energies (4 atoms, 432 k-points, bands at 4 k-points): 5 s on 4 vCPUs (AMD EPYC).", "Our DFT code, r²SCAN DFPT Γ-point phonons, permittivity and Born charges with their ground state (4 atoms, 500 k-points, further k-points of its own for the field's response): 23 s on 16 vCPUs (AMD EPYC).", "pydefect, finite-size charge corrections, 24 runs: 2 to 3 s each on 4 vCPUs, summing to 55 s.", "Its runs, timed or not, include those on the perfect crystal, and any on an element, but not those behind its hull of competing phases."]}}